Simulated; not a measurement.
{"formula": "SrV4O10", "space_group": "P-1", "property": "band gap and magnetic moments under pressure", "method": {"name": "r²SCAN+U (U = 1 eV on V), from cells of slightly less and more volume with the shape and atoms relaxed, at 0 K", "program": "dft", "known_error": "In our tests of r²SCAN on nine mostly stiff crystals without moments, the gap's dE/d ln V was on average 1.0 eV from the measured one and its dE/dP 7 meV per GPa, though a soft crystal's error per GPa can be many times that, and those tests say nothing of a magnet's slopes."}, "notes": ["The remaining notes are on the crystal's structure and ground state.", "r²SCAN+U can choose the wrong magnetic order, or give one to a crystal that really has none.", "A U can give moments to a compound with one d electron that really has none, as it does the metal SrVO₃, and VO₂, whose ions really pair."], "caution": "The crystal's structure or ground state is in some doubt; see the notes after the results.", "values": {"gap_slope_with_pressure_meV_per_GPa": -23.5, "gap_slope_with_log_volume_eV": 2.05, "least_direct_gap_slope_with_log_volume_eV": 1.91, "log_moment_slope_with_log_volume": -0.02, "hydrostatic_bulk_modulus_GPa": 87.3}, "structure": {"cell": {"a": 6.156, "b": 7.34, "c": 8.948, "alpha": 89.87, "beta": 87.73, "gamma": 72.61}, "sites": [["Sr", "2i", 0.1813, 0.2065, 0.0157], ["V", "2i", 0.1188, 0.9655, 0.661], ["V", "2i", 0.1334, 0.471, 0.6604], ["V", "2i", 0.4579, 0.3808, 0.3394], ["V", "2i", 0.4737, 0.8871, 0.336], ["O", "2i", 0.0751, 0.4939, 0.8424], ["O", "2i", 0.0836, 0.9643, 0.8448], ["O", "2i", 0.1563, 0.9655, 0.397], ["O", "2i", 0.1743, 0.4531, 0.4094], ["O", "2i", 0.198, 0.1935, 0.646], ["O", "2i", 0.2044, 0.7052, 0.6292], ["O", "2i", 0.4344, 0.3631, 0.1625], ["O", "2i", 0.4506, 0.9186, 0.1544], ["O", "2i", 0.4697, 0.8777, 0.6019], ["O", "2i", 0.4703, 0.3875, 0.6326]], "relaxed_in": "r²SCAN+U (U = 1 eV on V)", "starting_structure": "a calculated one from the Materials Project"}, "ground_state": {"method": "r²SCAN+U", "program": "dft", "energy_above_hull_meV_per_atom": 0, "band_gap_eV": 1.21, "magnetic_order": "ferromagnetic", "kind_of_order_is_decided_in_this_method": false}, "notes_on_the_results": {"notes": ["With 2% less and more volume (steps of 0.02 in ln V), and the shape and atoms relaxed, in the same magnetic order, the pressure changes by +1.75 and −1.74 GPa, which is a bulk modulus of 87.3 GPa. Each 1% of volume changes a by 0.20%, b by 0.08% and c by 0.73%, and the angles too.", "The r²SCAN+U gap changes by −39 meV when squeezed and by +42 meV when stretched, so dE/d ln V is 2.05 eV and dE/dP is −23.5 meV per GPa.", "The least direct gap changes by −37 meV when squeezed and by +40 meV when stretched, so its dE/d ln V is 1.91 eV and its dE/dP is −21.9 meV per GPa.", "The integral of the spin density's size, which is 0.19 μB per atom, changes by +0.02% when squeezed and by −0.06% when stretched, so d ln m/d ln V is −0.02. The net moment doesn't change.", "The remaining notes are on the crystal's structure and ground state.", "The magnetic order is undecided, since the lowest states are too close to rank with confidence."]}, "run_times": {"this_property": ["r²SCAN+U relaxation in a fixed cell, 11 runs (30 atoms, 120 k-points, spin-polarised): from 5.4 min (8 steps) to 17 min (9 steps) on 16 vCPUs (AMD EPYC), summing to 1.9 h.", "r²SCAN+U single point with band energies, 3 runs (30 atoms, 120 k-points, bands at 47 k-points, spin-polarised): 2.3 to 2.9 min each on 16 vCPUs (AMD EPYC), summing to 7.7 min.", "Together these used 33 vCPU-hours."]}}